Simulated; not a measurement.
{"formula": "V4Cr3Pt", "space_group": "P4/mmm", "property": "magnetic ordering temperature, exchange couplings and magnons", "method": {"name": "r²SCAN linear response, with a classical Monte Carlo", "program": "The DFT code and UppASD 6.0.2"}, "notes": ["The spins are turned slightly, with all the electrons free to relax, and the energy is mapped on E = −Σ J e·e over pairs of unit vectors, so a positive J favours parallel spins.", "The Curie–Weiss temperature is much rougher than an ordering temperature, and can have the wrong sign where couplings compete.", "A coupling's neighbours are the number of such pairs that an atom of its first site has, on average.", "An element's sites are numbered as they come in the structure.", "The values leave out spin–orbit coupling.", "The remaining notes are on the crystal's structure and ground state.", "r²SCAN puts the magnetic metals Cr, Fe and Co too low in energy beside many of their compounds, so one that has been made can seem unstable, most of all where that element is among its competing phases.", "r²SCAN can give a metal moments that are too large, or that the real one lacks, and can choose the wrong order."], "caution": "Some of these results are doubtful; see the notes after them.", "values": {"curie_temperature_K": 1570, "mean_field_temperature_K": 2250, "curie_weiss_temperature_K": -4730, "model_keeps_the_order": true, "magnon_bandwidth_meV": 872, "mean_spins_with_what_they_induce_μB": {"V": 1.37, "Cr1": 1.74, "Cr2": 1.99, "Cr3": 1.57}, "chief_couplings": [{"pair": "V–Cr1", "distance_Å": 2.54, "neighbours": 2, "spins": "opposed", "J_meV": -113.1}, {"pair": "V–Cr3", "distance_Å": 2.54, "neighbours": 2, "spins": "opposed", "J_meV": -98.2}, {"pair": "V–Cr2", "distance_Å": 2.62, "neighbours": 2, "spins": "opposed", "J_meV": -98.2}, {"pair": "V–Cr2", "distance_Å": 4.96, "neighbours": 4, "spins": "opposed", "J_meV": -9.1}, {"pair": "V–V", "distance_Å": 2.86, "neighbours": 1, "spins": "parallel", "J_meV": -37.7}, {"pair": "V–V", "distance_Å": 2.98, "neighbours": 4, "spins": "parallel", "J_meV": -18.9}, {"pair": "Cr1–Cr3", "distance_Å": 2.98, "neighbours": 4, "spins": "parallel", "J_meV": -20.3}, {"pair": "Cr2–Cr3", "distance_Å": 4.22, "neighbours": 8, "spins": "parallel", "J_meV": -16.9}, {"pair": "Cr1–Cr2", "distance_Å": 2.99, "neighbours": 2, "spins": "parallel", "J_meV": -28.5}]}, "structure": {"cell": {"a": 4.21, "c": 5.973}, "sites": [["V", "4i", 0, 0.5, 0.239], ["Cr", "1a", 0, 0, 0], ["Cr", "1b", 0, 0, 0.5], ["Cr", "1c", 0.5, 0.5, 0], ["Pt", "1d", 0.5, 0.5, 0.5]], "relaxed_in": "r²SCAN", "starting_structure": "a calculated one from the Alexandria database"}, "ground_state": {"method": "r²SCAN", "program": "dft", "energy_above_hull_meV_per_atom": 85, "magnetic_order": "ferrimagnetic"}, "notes_on_the_results": {"notes": ["In this calculation it is a metal.", "All of one atom's couplings add up to: V +465, Cr1 +793, Cr2 +690, Cr3 +648 meV. In such a sum each counts as positive where it favours this order. The model fades them out between 12 and 24 Å, and each sum is of the faded ones, though the chief couplings are given whole. In the model, parallel spins lie 895 meV per spin above this order, with the structure held.", "In the model this order is stable against every small turn, so no spiral, canting or other order lies lower.", "Couplings that oppose this order cancel 38% of those that favour it. The Monte Carlo's figure is sensitive to errors in that share.", "The magnons are from linear spin-wave theory without anisotropy, and long waves travel at 260 km/s. The higher magnons would be broadened by the electrons' spin flips.", "The response is on a k-mesh of 864 points, with a smearing of 0.1 eV.", "A metal's distant couplings converge slowly. In our test on 142 metals of up to 16 atoms, by the force theorem, a k-mesh 1.5 times as fine, with the couplings faded out by 36 Å, changed the mean-field temperature by a median 1%. It changed those stiffnesses and magnon speeds that we would give as values by a median 3%, and one in ten by over 14%, and it reversed the order's stability against small turns in 9 of the metals."]}, "run_times": {"this_property": ["r²SCAN single point (8 atoms, 150 k-points, spin-polarised, light settings): 11 s on 4 vCPUs (Intel Xeon).", "r²SCAN single point with exchange couplings (8 atoms, 864 k-points, spin-polarised): 15 min on 4 vCPUs (Intel Xeon).", "UppASD, classical Heisenberg Monte Carlo temperature scan with the model's ground state and spin waves (7 spins and 13,426 couplings per cell, supercells of some thousands of spins): 16 min on 4 vCPUs (AMD EPYC).", "Together these used 2.0 vCPU-hours."]}}